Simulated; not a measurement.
{"formula": "La5Cu4Ag", "space_group": "P4/mmm", "property": "relaxed structure and formation energy", "method": {"name": "r²SCAN", "program": "dft", "known_error": "On alloys and other crystals with few anions or none in our tests, it missed measured formation enthalpies by 0.05 eV per atom and volumes by 1.5% on average. Its competing phases and elements may have used any of our builds. Put on one zero, their energies agreed within 0.13 meV per atom in nine of ten, but about one magnetic run in fifty ended in another state."}, "notes": ["A learned potential took the relaxation's first steps, and DFT finished it. No distortion of lower symmetry was looked for, except any that an order of spins or orbitals brings, so the crystal may be unstable against one.", "The hull is built from a list of measured and predicted phases of these elements, in the same method. Most of those were relaxed by a learned potential and then loosely by DFT, which in a few left the potential's cell as it was.", "In our tests the cohesive energies of 22 transition metals missed by 0.4 eV per atom on average, and a compound carries its elements' errors in proportion.", "The states at the Fermi level are averaged over about 0.1 eV.", "A label such as La1 counts that element's sites, in the structure's order.", "The formation energy is relative to double hcp La, fcc Cu and fcc Ag.", "Our list of phases has no other structure of this formula, so none was compared."], "values": {"formation_energy_eV_per_atom": -0.139, "energy_above_hull_meV_per_atom": 44, "cohesive_energy_eV_per_atom": 3.95, "band_gap_eV": 0.0, "states_at_fermi_level_per_eV_per_atom": 0.75, "unenhanced_sommerfeld_coefficient_mJ_per_K2_per_mol_of_atoms": 1.76, "density_g_per_cm3": 7.04, "volume_Å3_per_atom": 24.92, "magnetic_order": "none", "dimensions_of_bonding": 3, "is_polar": false, "nearest_neighbours_Å": {"La–Cu": 3.14, "La–Ag": 3.3}, "neighbours": {"La1": "8 Cu at 3.17 Å and 6 La (2 at 3.63 and 4 at 3.67 Å)", "La2": "8 Cu (4 at 3.16 and 4 at 3.17 Å) and 6 La (1 at 3.60, 1 at 3.63 and 4 at 3.67 Å)", "La3": "4 Cu at 3.14 Å, 4 Ag at 3.30 Å and 5 La (1 at 3.60 and 4 at 3.67 Å)", "Cu1": "8 La (4 at 3.16 and 4 at 3.17 Å)", "Cu2": "8 La (4 at 3.14 and 4 at 3.17 Å)", "Ag": "8 La at 3.30 Å and 4 Ag at 3.67 Å"}, "shortest_distances_of_other_pairs_Å": {"Cu–Cu": 3.63, "Cu–Ag": 3.81}, "lowest_mixture_of_other_formulas": [{"formula": "LaCu", "space_group": "Pnma", "share_of_atoms": 0.8, "formation_energy_eV_per_atom": -0.162, "structure_is_from": "the Materials Project"}, {"formula": "LaAg", "space_group": "Pnma", "share_of_atoms": 0.2, "formation_energy_eV_per_atom": -0.268, "structure_is_by_analogy": true}], "energy_above_that_mixture_meV_per_atom": 44}, "structure": {"cell": {"a": 3.666, "c": 18.539}, "sites": [["La", "1a", 0, 0, 0], ["La", "2g", 0, 0, 0.1959], ["La", "2g", 0, 0, 0.3901], ["Cu", "2h", 0.5, 0.5, 0.0983], ["Cu", "2h", 0.5, 0.5, 0.2943], ["Ag", "1d", 0.5, 0.5, 0.5]], "relaxed_in": "r²SCAN", "before_relaxation": {"source": "a calculated one from the Alexandria database", "space_group": "P4/mmm", "cell": {"a": 3.663, "c": 18.742}, "sites": [["La", "1a", 0, 0, 0], ["La", "2g", 0, 0, 0.1957], ["La", "2g", 0, 0, 0.3903], ["Cu", "2h", 0.5, 0.5, 0.0979], ["Cu", "2h", 0.5, 0.5, 0.2938], ["Ag", "1d", 0.5, 0.5, 0.5]]}}, "notes_on_the_results": {"notes": ["No lower state came from starting with parallel or opposed spins."]}, "run_times": {"relaxation_and_ground_state": ["The learned potential PET-MAD, first guess at the structure, which DFT may not use (10 atoms): 11 s on 4 vCPUs (AMD EPYC).", "r²SCAN single point, 17 runs: from 12 s (10 atoms, 128 k-points, light settings) to 67 s (20 atoms, 64 k-points, spin-polarised, light settings) on 4 vCPUs (AMD EPYC), summing to 8.4 min.", "r²SCAN single point (20 atoms, 81 k-points, spin-polarised, light settings): 16 s on 16 vCPUs (AMD EPYC).", "r²SCAN relaxation (10 atoms, 162 k-points, 5 steps): 13 s on 16 vCPUs (AMD EPYC).", "r²SCAN single point with band energies (10 atoms, 256 k-points, bands at 124 k-points): 18 s on 16 vCPUs (AMD EPYC).", "Together these used 47 vCPU-minutes."]}}